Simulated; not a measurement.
{"formula": "Zr3Cu4Sn2", "space_group": "P-62m", "property": "Mössbauer parameters", "of": {"nucleus": "119Sn"}, "method": {"name": "r²SCAN", "program": "dft", "known_error": "In our tests its isomer shifts missed 27 measured ones by 0.12 mm/s on average, and its splittings were typically a quarter off, and too large for tin(II)."}, "notes": ["The parameters are for atoms at rest. Velocities are for the γ ray of 23.87 keV. The splitting has the sign of eQVzz, for the excited level's tabulated quadrupole moment Q of −132 mb (Stone, IAEA, INDC(NDS)-0833, 2021).", "The isomer shift is against CaSnO₃ or SnO₂, from the density at the nucleus by a straight line that is fitted to the measured shifts of 27 sites. How well it ranks similar crystals hasn't been tested.", "Spin–orbit coupling is left out, which can move the gradients at and beside Sn. In our tests it moved some heavy elements' by next to nothing, and Bi's in Bi₂Se₃ by over half."], "structure": {"cell": {"a": 6.593, "c": 4.223}, "sites": [["Zr", "3f", 0.394, 0, 0], ["Cu", "1a", 0, 0, 0], ["Cu", "3g", 0.7763, 0, 0.5], ["Sn", "2d", "1/3", "2/3", 0.5]], "relaxed_in": "r²SCAN", "starting_structure": "a calculated one from the Alexandria database"}, "values": {"sites": {"Sn": {"isomer_shift_mm_per_s": 1.67, "quadrupole_splitting_mm_per_s": 0.72, "Vzz_1e21_V_per_m2": -8.74, "asymmetry": 0, "Vzz_axis": "along c"}}}, "ground_state": {"method": "r²SCAN", "program": "dft", "energy_above_hull_meV_per_atom": 66, "magnetic_order": "none"}, "notes_on_the_results": {"notes": ["By Löwdin's projections, Sn's valence shell holds 1.35 s and 3.36 p electrons, of which the p orbital along the axis of Vzz holds 1.14 electrons, and the two across it 1.11 each on average. These counts move charge from anions to cations, so they compare only between sites with like neighbours, and to about 0.03 electron. In our tests an imbalance of under 0.2 electron followed the gradient poorly. In a few test crystals an s electron was worth about +3.6 mm/s of shift, and a p electron −0.4."]}, "run_times": {"this_property": ["r²SCAN single point with electric field gradients (9 atoms, 3,211 k-points): 26 s on 16 vCPUs (AMD EPYC).", "r²SCAN single point with electric field gradients (9 atoms, 1,500 k-points): 46 s on 4 vCPUs (AMD EPYC).", "r²SCAN single point (9 atoms, 768 k-points): 47 s on 4 vCPUs (AMD EPYC).", "Together these used 13 vCPU-minutes."]}}